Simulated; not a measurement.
{"formula": "MoN", "space_group": "P6_3mc", "property": "the elastic constants, and the bulk, shear and Young's moduli", "method": {"name": "small strains, starting from the crystal as relaxed in BEEF-vdW", "program": "VASP 6.6.1", "run_in": "BEEF-vdW", "as_run": ["VASP strained the relaxed crystal, in BEEF-vdW."], "in_general": "The cell is strained slightly along each independent direction, its atoms are relaxed, and the elastic constants are read from the stresses, in the ground state's own method and magnetic order. The moduli are Hill's means for a dense polycrystal at 0 K. They say how a perfect crystal gives at first, and nothing of when it yields or breaks. Our DFT code, VASP or ABINIT gives the forces and stresses, and our own scripts fit the constants to them. Outside our DFT code they also relax the atoms, and they correct VASP's stress for its cutoff."}, "notes": ["VASP strained the relaxed crystal, in BEEF-vdW."], "caution": "Some of these results are doubtful; see the notes after them.", "values": {"bulk_modulus_in_GPa": 320, "shear_modulus_in_GPa": 202, "Young's_modulus_in_GPa": 501}, "structure": {"cell": {"a": 5.759, "c": 5.676}, "sites": [["Mo", "2a", 0, 0, 0], ["Mo", "6c", 0.4879, 0.5121, 0.0077], ["N", "2b", "1/3", "2/3", 0.7355], ["N", "6c", 0.1665, 0.8335, 0.2626]], "relaxed_in": "BEEF-vdW", "starting_structure": "a measured one from the Crystallography Open Database"}, "notes_on_the_results": {"notes": ["Elastic constants in GPa (atoms relaxed under strains of about 2%, x along a and y in the plane of a and b): C₁₁ = 514, C₁₂ = 177, C₁₃ = 209, C₃₃ = 700, C₄₄ = 240.", "A polycrystal, by Hill's mean: bulk modulus 320 GPa, shear modulus 202 GPa, Young's modulus 501 GPa, Poisson's ratio 0.24.", "A strain moves atoms by up to 0.08 Å, so a constant may depend on the strain's size."]}, "run_times": {"this_calculation": ["The learned potential PET-OMat, finite-difference Hessian to precondition DFT's relaxation, 5 runs (16 atoms): 10 to 14 s each on 4 vCPUs, summing to 65 s.", "VASP, BEEF-vdW relaxation in a fixed cell for the elastic constants, 5 runs (16 atoms, 10×10×10 k-mesh): from 13 min (5 steps) to 61 min (7 steps) on 32 vCPUs (AMD EPYC), summing to 2.5 h.", "VASP, BEEF-vdW single point for the elastic constants (16 atoms, 10×10×10 k-mesh): 4.1 min on 32 vCPUs (AMD EPYC).", "Together these used 81 vCPU-hours."]}}